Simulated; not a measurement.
{"formula": "Sr3Ga2P4", "space_group": "C2/c", "property": "electric field gradients and quadrupole couplings", "method": {"name": "r²SCAN", "program": "dft", "known_error": "In our tests on 74 crystals, 83 quadrupole couplings of various elements lay typically 10% from the measured ones, and within 25% four times in five, though small ones can be far off."}, "notes": ["The gradients are for atoms at rest. Vzz is the tensor's principal value of largest size. A coupling is the size of eQVzz/h, for the isotope's tabulated quadrupole moment Q (Stone, IAEA, INDC(NDS)-0833, 2021). A site's number counts its element's sites in the structure's order.", "The remaining notes are on the crystal's structure and ground state.", "The gap in r²SCAN is typically 20 to 30% too narrow, by our tests."], "caution": "Some of these results are doubtful; see the notes after them.", "structure": {"cell": {"a": 13.201, "b": 10.217, "c": 6.663, "beta": 90.45}, "sites": [["Sr", "4e", 0, 0.1003, 0.25], ["Sr", "8f", 0.1235, 0.3712, 0.5398], ["Ga", "8f", 0.2037, 0.1205, 0.9173], ["P", "8f", 0.1195, 0.3231, 0.0227], ["P", "8f", 0.1581, 0.0817, 0.5758]], "relaxed_in": "r²SCAN", "starting_structure": "a calculated one from the Materials Project"}, "values": {"sites": {"Sr1": {"Vzz_1e21_V_per_m2": -2.2, "asymmetry": 0.55, "isotope": "87Sr", "quadrupole_coupling_size_MHz": 16.2, "highest_NQR_line_MHz": 2.63}, "Sr2": {"Vzz_1e21_V_per_m2": 3.64, "asymmetry": 0.36, "isotope": "87Sr", "quadrupole_coupling_size_MHz": 26.8, "highest_NQR_line_MHz": 4.42}, "Ga": {"Vzz_1e21_V_per_m2": 1.57, "asymmetry": 0.72, "Vzz_axis": "at 72° to its shortest bond (to P)", "isotope": "69Ga", "quadrupole_coupling_size_MHz": 6.48, "highest_NQR_line_MHz": 3.51}, "P1": {"Vzz_1e21_V_per_m2": -4.9, "asymmetry": 0.18}, "P2": {"Vzz_1e21_V_per_m2": 6.01, "asymmetry": 0.86}}}, "ground_state": {"method": "r²SCAN", "program": "dft", "energy_above_hull_meV_per_atom": 0, "magnetic_order": "none"}, "notes_on_the_results": {"notes": ["By Löwdin's projections, Ga's p orbital along the axis of Vzz holds 0.64 electrons, and the two across it 0.63 each on average. These counts move charge from anions to cations, so they compare only between sites with like neighbours, and to about 0.03 electron. So small an imbalance says little about the gradient.", "Where the asymmetry is near 1, Vzz's sign and axis say little.", "The remaining notes are on the crystal's structure and ground state.", "Learned potentials relaxed some other structures of this formula and put them higher, and DFT didn't calculate them, so one may still be lower."]}, "run_times": {"this_property": ["r²SCAN single point with electric field gradients (18 atoms, 90 k-points): 5 s on 16 vCPUs (AMD EPYC).", "r²SCAN single point (18 atoms, 90 k-points): 13 s on 16 vCPUs (Intel Xeon).", "Together these used 4.8 vCPU-minutes."]}}